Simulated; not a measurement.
{"formula": "ZnO", "space_group": "F-43m", "property": "shifts of the vibrations at Γ with pressure", "method": {"name": "harmonic modes at Γ, from force constants by perturbation theory in r²SCAN, in cells with 2% less and more volume, with the shape and atoms relaxed", "program": "The DFT code, with our own scripts for the modes and their slopes", "known_error": "In our tests on 14 insulators without moments, half of 62 measured slopes, all under 10 cm⁻¹ per GPa, were met within 0.4, and nine in ten within 1.1."}, "notes": ["A Grüneisen parameter is −d ln ν/d ln V, and a slope is that times the frequency over the bulk modulus, both at zero pressure and 0 K.", "Polar modes are taken at their transverse frequencies.", "In our tests, two codes' Grüneisen parameters differed by up to 0.15 for lines above 170 cm⁻¹, and mostly by up to 0.4 for those from 90 to 150, and none under 90 was compared.", "The remaining notes are on the crystal's structure and ground state.", "A real form can lie above another if it is made at high pressure or temperature. DFT can also misrank two forms, as r²SCAN puts rutile above anatase, and hcp Co above bcc.", "The gap of an oxide of Zn, Cd, In or tetravalent Sn in r²SCAN is often half the real one."], "caution": "The crystal's structure or ground state is in some doubt; see the notes after the results.", "values": {"highest_mode_slope_cm-1_per_GPa": 5.3, "highest_mode_gruneisen_parameter": 2.04, "least_gruneisen_parameter_of_modes_from_50_cm-1": 2.04, "modes": [{"frequency_cm-1": 390, "symmetry": "T2", "allowed_in": "Raman and infrared", "gruneisen_parameter": 2.04, "slope_cm-1_per_GPa": 5.3, "kinetic_energy_and_motion": "O 80%, Zn 20%"}], "bulk_modulus_GPa": 150}, "measured": ["Measured on ZnO (wurtzite (B4), P63mc): bulk modulus 144 GPa (ultrasonic pulse technique).", "Measured on ZnO (P63mc): bulk modulus 144.7 GPa (optical interferometry).", "Measured on ZnO (wurtzite, P63mc): bulk modulus 142.4 GPa."], "structure": {"cell": {"a": 4.553}, "sites": [["Zn", "4a", 0, 0, 0], ["O", "4c", 0.25, 0.25, 0.25]], "relaxed_in": "r²SCAN", "starting_structure": "a calculated one from the Materials Project"}, "ground_state": {"method": "r²SCAN", "program": "dft", "energy_above_hull_meV_per_atom": 9, "magnetic_order": "none"}, "notes_on_the_results": {"notes": ["A separate calculation of its harmonic spectrum, by frozen waves, found no imaginary mode at its own wavevectors.", "The remaining notes are on the crystal's structure and ground state.", "The crystal lies 9 meV per atom above another structure of this formula, a measured one (COD 2300450) in space group P6_3mc."]}, "run_times": {"this_property": ["r²SCAN relaxation in a fixed cell, 3 runs (2 atoms, 12×12×12 k-mesh, 1 step): 4 to 6 s each on 4 vCPUs (AMD EPYC), summing to 15 s.", "r²SCAN DFPT Γ-point phonons with their ground state, 3 runs (2 atoms, 10×10×10 k-mesh): 6 to 7 s each on 4 vCPUs (AMD EPYC), summing to 20 s.", "Together these used 2.3 vCPU-minutes."]}}